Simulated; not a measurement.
{"material": "amorphous SiO₂/largely crystalline HfO₂ with an oxide layer of 50% Be and 50% In", "family": "dipole layers between amorphous silica and largely crystalline hafnia", "design": {"dopant": "Be", "codopant": "In", "share": 50}, "added_cations_1e14_per_cm2": {"Be": 3.63, "In": 3.63}, "method": "Learned potentials made this structure. NEP89 quenched the two films, and PET-MAD relaxed them, and then, with every mass set to 25 u, melted the middle of the stack at 5000 K, held it at 3200 K for 4.5 ps, cooled it to 1400 K in 9 ps and then to 100 K, and relaxed it. r²SCAN at 500 eV (PAW, Γ point, dipole correction) then relaxed it for up to 12 steps, towards 0.12 eV/Å. Atoms tagged 0 stayed where the potentials put them, and those tagged 2 moved as one body. The undoped stacks' and crystalline oxides' values were calculated beforehand in the DFT code, with the same PAW files. A threshold shift is the vacuum step of a blank, which is the same stack with a layer of HfO₂, less this stack's.", "check_against_measurements": "This method missed its check: for six elements, differences between mean shifts were 0.32 V off, where 0.25 was allowed and predicting no change gives 0.44. That supports a large change's direction, and not its size. The other quantities are unchecked. No measured shift was compared for Be. No measured shift was compared for In.", "limits": "There is no silicon channel, gate metal or fixed charge, and the layer was put at the interface by hand. The potentials have no explicit long-range electrostatics. PET-MAD's energies favour large dipoles more than r²SCAN's do, so it probably exaggerates differences between layers. The slab's free faces can set its gap. The melt's height is fixed by an assumed volume for each oxide, which the added thickness mostly repeats.", "note": "This is one small glass. Its step scatters from glass to glass by 0.6 to 1.2 V, depending on the layer, so only the mean of many is a prediction. A state's shares are as the DFT code divides it among the atoms, and another division would give other shares.", "zero_of_the_shifts": "The blank only adds HfO₂ to HfO₂, which should shift nothing, yet its vacuum step lies 0.26 ± 0.05 V from that of the stack with no layer, for an unknown cause. So the zero of these shifts is unsure by about that much, and those from the blank were mostly more negative than the measured ones. This layer's mean shift is negative from the blank and positive from the stack with no layer, so the calculation doesn't show which way it moves a threshold.", "threshold_shift_of_all_cells_V": {"mean": -0.078, "standard_error": 0.077, "cells": 125, "mean_from_the_stack_with_no_layer": 0.182}, "r2SCAN": {"vacuum_step_hafnia_less_silica_eV": -1.675, "slab_gap_eV": 2.759, "highest_filled_state_shares": {"O": 0.94, "Si": 0.0, "Hf": 0.06, "In": 0.0, "Be": 0.0}, "lowest_empty_state_shares": {"O": 0.55, "Si": 0.04, "Hf": 0.03, "In": 0.37, "Be": 0.02}, "threshold_shift_V": 0.709, "largest_force_left_eV_per_angstrom": 0.106, "dopants": {"Be": {"effective_coordination_number": 3.35, "oxygen_bond_angstrom": 1.598, "share_of_its_oxygens_on_Si": 0.58, "share_of_its_oxygens_on_Hf": 0.42}, "In": {"effective_coordination_number": 4.4, "oxygen_bond_angstrom": 2.117, "share_of_its_oxygens_on_Si": 0.54, "share_of_its_oxygens_on_Hf": 0.46}}, "Si_O_Si_bridges": 41, "oxygens_on_one_Si": 14, "O_O_bonds": 0}, "HSE06_on_that_structure": {"vacuum_step_hafnia_less_silica_eV": -1.774, "slab_gap_eV": 3.828}, "structure_from_the_learned_potentials": {"cell_angstrom": [10.5, 10.5, 28.0], "elements": "O Si Si Si O O O Si O O O O O O O Si O O Si Si O O Si O O Si O O Si O Si O Si O Si O O O Si O O O O O Si Si O O O Si O O O O Si O O Si O O O O O Si O Si O Si Si Si O O O O Hf O O O Hf Hf O Hf O Hf Hf O O Hf O O O O Hf O O O O Hf Hf O O O Hf O O Hf O O O O Hf O Hf Hf O O Hf Hf Hf O O O O O O O O O Hf O O Hf Hf Hf Hf O O O O Hf O O O O In Be In O In In O O O O Be O O Be O O O Be", "tags": "000101011001010100111011011100010111100000010000100101010111101011000101121212111112222212121112122222221121222112121211212212111121221211222111111111111111111111", "positions_angstrom": [[7.743, 0.365, 5.601], [9.655, 6.299, 8.22], [7.18, 1.645, 6.476], [7.99, 5.919, 10.785], [1.966, 5.513, 5.803], [2.63, 4.034, 9.664], [10.245, 7.582, 7.434], [2.48, 9.495, 10.382], [3.168, 0.392, 10.719], [6.762, 8.245, 5.406], [7.498, 1.3, 8.054], [9.749, 0.285, 10.324], [8.402, 5.485, 7.569], [5.085, 7.361, 12.484], [0.429, 5.288, 8.141], [10.125, 9.836, 11.594], [3.124, 0.401, 6.827], [3.268, 7.054, 7.565], [0.357, 3.188, 12.196], [2.676, 4.34, 11.221], [7.233, 1.961, 11.113], [9.973, 4.476, 5.849], [4.224, 6.956, 11.199], [9.067, 8.617, 11.492], [5.882, 6.712, 7.394], [7.305, 4.658, 13.655], [7.067, 7.267, 10.75], [7.12, 9.855, 10.105], [1.796, 0.036, 7.697], [5.55, 1.588, 6.276], [4.544, 6.226, 8.152], [1.123, 9.35, 11.323], [3.195, 3.532, 8.244], [9.252, 6.392, 9.817], [8.29, 3.055, 10.6], [7.924, 5.547, 12.417], [3.697, 7.699, 15.836], [1.057, 1.199, 8.592], [6.973, 10.341, 8.603], [4.412, 6.795, 5.267], [4.245, 4.676, 7.769], [9.366, 8.758, 5.415], [4.045, 2.17, 8.352], [4.618, 9.486, 14.147], [7.913, 9.271, 5.995], [8.308, 4.665, 6.172], [7.144, 5.593, 5.368], [2.264, 9.379, 8.743], [7.557, 4.456, 10.178], [2.872, 6.86, 5.987], [5.365, 10.351, 8.245], [4.771, 6.419, 9.742], [7.734, 9.245, 7.644], [3.288, 8.186, 10.806], [6.051, 6.814, 5.782], [9.423, 2.662, 9.458], [7.751, 3.126, 6.146], [7.484, 8.758, 11.224], [0.958, 2.032, 11.148], [3.432, 5.636, 11.751], [9.306, 3.359, 11.857], [1.903, 3.441, 7.232], [9.022, 4.097, 18.762], [0.908, 4.65, 6.709], [1.183, 4.518, 11.825], [3.895, 0.418, 14.279], [0.64, 10.018, 6.726], [0.274, 8.526, 6.235], [4.538, 0.976, 7.394], [0.07, 1.561, 9.792], [1.712, 7.989, 5.597], [6.776, 9.43, 12.576], [5.96, 5.496, 16.837], [2.41, 5.857, 20.912], [10.27, 2.438, 18.477], [10.383, 2.362, 20.705], [6.154, 7.741, 14.91], [2.411, 9.357, 20.915], [5.275, 2.342, 18.607], [5.052, 5.735, 18.601], [6.585, 2.342, 17.045], [10.08, 5.987, 18.64], [0.95, 0.613, 19.071], [3.876, 9.356, 22.312], [6.541, 0.613, 21.21], [7.656, 2.364, 20.913], [5.128, 5.862, 20.728], [6.541, 7.611, 21.211], [9.096, 8.34, 14.558], [5.171, 0.61, 22.685], [1.068, 7.589, 19.002], [7.987, 4.113, 22.729], [9.953, 9.284, 18.572], [6.386, 4.147, 19.048], [3.301, 4.43, 15.383], [7.653, 9.363, 20.915], [8.172, 0.491, 14.956], [3.876, 2.356, 22.312], [9.133, 2.361, 22.293], [10.425, 7.612, 22.66], [7.985, 0.614, 22.728], [10.382, 5.86, 20.705], [3.875, 5.856, 22.31], [5.128, 9.362, 20.729], [9.078, 7.636, 19.151], [2.241, 0.418, 17.452], [2.728, 7.606, 22.728], [6.402, 0.502, 18.998], [2.728, 4.106, 22.728], [5.172, 7.608, 22.685], [1.296, 0.606, 21.193], [3.235, 6.103, 17.953], [2.085, 7.623, 17.158], [1.296, 4.106, 21.19], [3.255, 0.541, 15.749], [2.728, 0.606, 22.733], [7.716, 4.253, 17.176], [9.133, 5.86, 22.293], [2.251, 4.306, 17.257], [1.079, 4.159, 19.006], [10.427, 4.108, 22.661], [8.343, 9.022, 17.079], [10.424, 0.611, 22.661], [5.172, 4.11, 22.686], [5.803, 7.603, 18.965], [5.129, 2.363, 20.729], [3.884, 0.902, 18.526], [5.184, 1.501, 14.072], [5.01, 9.455, 18.618], [3.165, 9.076, 18.084], [2.411, 2.355, 20.914], [7.984, 7.402, 15.768], [1.296, 7.607, 21.19], [9.132, 9.361, 22.293], [7.455, 0.356, 16.984], [7.655, 5.862, 20.913], [0.915, 5.897, 16.927], [8.645, 6.074, 17.193], [7.986, 7.611, 22.727], [6.541, 4.112, 21.211], [10.381, 9.361, 20.705], [9.04, 0.724, 18.232], [7.64, 3.04, 13.794], [2.82, 1.009, 13.265], [6.949, 1.109, 12.954], [9.055, 9.794, 14.18], [9.397, 2.254, 14.69], [3.934, 3.752, 18.223], [4.77, 6.049, 15.128], [4.023, 3.25, 13.864], [5.641, 4.692, 13.735], [5.719, 9.694, 16.723], [9.235, 2.934, 16.599], [0.843, 9.342, 16.991], [2.824, 1.424, 11.762], [7.878, 5.288, 15.034], [3.388, 3.025, 11.909], [5.628, 8.513, 13.338], [9.73, 0.074, 13.009], [0.548, 2.839, 13.748], [1.402, 2.367, 17.14], [4.97, 8.743, 15.558]]}, "structure_after_r2SCAN": {"cell_angstrom": [10.5, 10.5, 28.0], "elements": "O Si Si Si O O O Si O O O O O O O Si O O Si Si O O Si O O Si O O Si O Si O Si O Si O O O Si O O O O O Si Si O O O Si O O O O Si O O Si O O O O O Si O Si O Si Si Si O O O O Hf O O O Hf Hf O Hf O Hf Hf O O Hf O O O O Hf O O O O Hf Hf O O O Hf O O Hf O O O O Hf O Hf Hf O O Hf Hf Hf O O O O O O O O O Hf O O Hf Hf Hf Hf O O O O Hf O O O O In Be In O In In O O O O Be O O Be O O O Be", "tags": "000101011001010100111011011100010111100000010000100101010111101011000101121212111112222212121112122222221121222112121211212212111121221211222111111111111111111111", "positions_angstrom": [[7.743, 0.365, 5.601], [9.655, 6.299, 8.22], [7.18, 1.645, 6.476], [8.021, 5.931, 10.748], [1.966, 5.513, 5.803], [2.629, 4.094, 9.634], [10.245, 7.582, 7.434], [2.571, 9.568, 10.352], [3.186, 0.513, 10.598], [6.762, 8.245, 5.406], [7.498, 1.3, 8.054], [9.797, 0.306, 10.315], [8.402, 5.485, 7.569], [5.165, 7.325, 12.508], [0.429, 5.288, 8.141], [10.228, 9.84, 11.548], [3.124, 0.401, 6.827], [3.268, 7.054, 7.565], [0.386, 3.268, 12.108], [2.67, 4.449, 11.178], [7.252, 1.986, 11.052], [9.973, 4.476, 5.849], [4.289, 7.015, 11.191], [9.172, 8.622, 11.427], [5.882, 6.712, 7.394], [7.43, 4.648, 13.575], [7.112, 7.292, 10.716], [7.174, 9.876, 10.1], [1.796, 0.036, 7.697], [5.55, 1.588, 6.276], [4.544, 6.226, 8.152], [1.228, 9.361, 11.292], [3.195, 3.532, 8.244], [9.288, 6.399, 9.809], [8.298, 3.082, 10.529], [8.038, 5.57, 12.361], [3.87, 7.779, 15.713], [1.057, 1.199, 8.592], [6.973, 10.341, 8.603], [4.412, 6.795, 5.267], [4.245, 4.676, 7.769], [9.366, 8.758, 5.415], [4.045, 2.17, 8.352], [4.738, 9.538, 14.018], [7.913, 9.271, 5.995], [8.308, 4.665, 6.172], [7.144, 5.593, 5.368], [2.264, 9.379, 8.743], [7.552, 4.484, 10.133], [2.872, 6.86, 5.987], [5.365, 10.351, 8.245], [4.787, 6.43, 9.738], [7.734, 9.245, 7.644], [3.507, 8.354, 10.813], [6.051, 6.814, 5.782], [9.419, 2.673, 9.388], [7.751, 3.126, 6.146], [7.588, 8.766, 11.183], [0.986, 2.109, 11.077], [3.385, 5.764, 11.723], [9.332, 3.387, 11.77], [1.903, 3.441, 7.232], [9.2, 4.162, 18.605], [0.908, 4.65, 6.709], [1.162, 4.619, 11.733], [4.007, 0.463, 14.135], [0.64, 10.018, 6.726], [0.274, 8.526, 6.235], [4.538, 0.976, 7.394], [0.075, 1.598, 9.766], [1.712, 7.989, 5.597], [6.914, 9.422, 12.545], [6.111, 5.6, 16.658], [2.596, 5.936, 20.738], [10.442, 2.507, 18.313], [10.569, 2.441, 20.532], [6.308, 7.83, 14.789], [2.596, 9.437, 20.741], [5.431, 2.422, 18.439], [5.214, 5.816, 18.418], [6.732, 2.404, 16.881], [10.258, 6.046, 18.474], [1.124, 0.692, 18.915], [4.062, 9.435, 22.139], [6.726, 0.692, 21.037], [7.842, 2.444, 20.739], [5.314, 5.942, 20.554], [6.726, 7.69, 21.037], [9.245, 8.342, 14.453], [5.357, 0.689, 22.511], [1.238, 7.675, 18.831], [8.172, 4.192, 22.555], [10.129, 9.342, 18.413], [6.562, 4.227, 18.869], [3.442, 4.535, 15.241], [7.839, 9.442, 20.742], [8.278, 0.49, 14.843], [4.062, 2.435, 22.139], [9.319, 2.441, 22.119], [10.611, 7.691, 22.486], [8.171, 0.694, 22.554], [10.567, 5.94, 20.532], [4.061, 5.936, 22.136], [5.314, 9.441, 20.556], [9.257, 7.698, 18.993], [2.405, 0.486, 17.309], [2.914, 7.685, 22.555], [6.571, 0.575, 18.835], [2.914, 4.186, 22.554], [5.357, 7.687, 22.512], [1.482, 0.686, 21.02], [3.382, 6.182, 17.817], [2.249, 7.696, 16.99], [1.482, 4.186, 21.017], [3.403, 0.62, 15.611], [2.914, 0.685, 22.56], [7.875, 4.306, 17.03], [9.319, 5.94, 22.119], [2.419, 4.389, 17.096], [1.256, 4.234, 18.844], [10.612, 4.187, 22.488], [8.49, 9.085, 16.95], [10.61, 0.69, 22.487], [5.357, 4.189, 22.513], [5.972, 7.681, 18.789], [5.315, 2.442, 20.556], [4.052, 0.973, 18.367], [5.282, 1.552, 13.927], [5.16, 9.524, 18.457], [3.316, 9.147, 17.943], [2.597, 2.434, 20.741], [8.117, 7.452, 15.674], [1.481, 7.687, 21.017], [9.318, 9.44, 22.119], [7.614, 0.424, 16.883], [7.841, 5.941, 20.74], [1.079, 5.971, 16.761], [8.812, 6.124, 17.053], [8.172, 7.69, 22.554], [6.726, 4.191, 21.038], [10.567, 9.44, 20.532], [9.212, 0.781, 18.113], [7.753, 3.036, 13.731], [2.912, 1.034, 13.138], [7.053, 1.106, 12.881], [9.159, 9.799, 14.098], [9.522, 2.232, 14.573], [4.109, 3.835, 18.043], [4.913, 6.146, 14.906], [4.147, 3.304, 13.757], [5.772, 4.696, 13.604], [5.868, 9.772, 16.573], [9.376, 2.95, 16.468], [1.008, 9.421, 16.819], [2.855, 1.521, 11.669], [8.01, 5.308, 14.93], [3.382, 3.132, 11.859], [5.771, 8.527, 13.285], [9.868, 0.083, 12.962], [0.635, 2.919, 13.648], [1.568, 2.442, 16.984], [5.118, 8.826, 15.44]]}, "run_times": ["melt and quench of 2 cells with the learned potential PET-MAD, 64 runs (162 atoms): 2,107 to 5,176 s each on 4 vCPUs (AMD EPYC, Intel Xeon).", "r²SCAN relaxation, 128 runs (162 atoms): 114 to 849 s each on 16 vCPUs (AMD EPYC, Intel Xeon).", "HSE06 single point, 4 runs (162 atoms): 663 to 802 s each on 16 vCPUs (Intel Xeon)."]}